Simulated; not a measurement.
{"material": "amorphous Co₇₁B₁₅Hf₁₄", "nominal_atomic_percent": {"B": 15.0, "Co": 71.0, "Hf": 14.0}, "how_its_cells_were_made": "The learned potential PET-OMat-S 1.0 cooled 4 melts of about 100 atoms (starting temperature 3800 to 4200 K) at 100 to 110 K/ps, with its pressure corrected to DFT's, to 45% of their starting temperature, and then to 300 K in a few ps. VASP, in r²SCAN at one k-point, with collinear spin from a ferromagnetic start, then relaxed each glass's atoms and volume at 0 K. So fast a quench leaves more disorder than a real glass has, and the composition may really crystallise or unmix.", "cell": "Number 2 of 4. One cell's values scatter about the glass's.", "atoms_in_the_cell": {"B": 15, "Co": 71, "Hf": 14}, "structure": {"method": "A learned potential's quench, relaxed in r²SCAN by VASP.", "cubic_cell_side_angstrom": 10.458, "positions_angstrom": {"B": [[5.22, 4.7, 7.48], [2.07, 3.11, 6.01], [4.01, 1.91, 0.33], [7.35, 3.91, 5.42], [3.66, 3.02, 5.35], [8.84, 2.47, 2.75], [7.73, 10.33, 10.27], [3.12, 4.47, 1.98], [7.98, 6.71, 6.24], [7.85, 1.64, 10.29], [7.77, 9.53, 4.42], [4.02, 7.51, 1.67], [5.23, 1.31, 7.55], [6.37, 2.52, 4.83], [4.59, 1.28, 1.9]], "Co": [[8.9, 7.67, 4.47], [0.43, 10.32, 7.68], [2.54, 4.21, 4.01], [9.47, 5.75, 7.24], [8.1, 5.02, 9.41], [1.15, 10.12, 2.28], [3.8, 5.21, 8.76], [5.94, 6.11, 9.31], [4.44, 0.62, 9.25], [7.96, 7.08, 0.21], [7.13, 5.05, 7.12], [2.35, 1.6, 4.6], [0.02, 4.46, 8.9], [7.99, 9.61, 7.85], [9.17, 4.5, 2.7], [4.6, 2.65, 3.61], [8.71, 1.26, 7.06], [3.23, 4.94, 6.2], [7.17, 8.49, 6.01], [5.32, 9.68, 7.39], [2.96, 7.32, 5.12], [4.98, 3.35, 1.46], [3.02, 8.58, 3.1], [9.26, 9.47, 3.06], [8.34, 2.91, 8.81], [3.86, 0.24, 3.46], [6.83, 0.9, 8.66], [9.3, 10.24, 5.45], [0.26, 3.38, 3.95], [2.16, 1.74, 9.71], [10.27, 1.13, 3.48], [2.1, 3.64, 8.23], [7.7, 7.26, 8.22], [6.07, 0.92, 0.52], [8.88, 5.11, 4.94], [0.29, 2.24, 8.13], [4.98, 9.45, 1.48], [6.98, 3.92, 3.41], [6.75, 5.1, 1.02], [2.53, 8.67, 7.12], [3.98, 9.5, 5.44], [3.12, 0.12, 0.88], [6.66, 2.61, 6.9], [9.34, 0.72, 9.27], [2.46, 6.39, 2.34], [0.3, 1.72, 5.83], [9.06, 3.51, 6.74], [0.99, 8.25, 9.29], [8.47, 2.31, 4.79], [0.63, 4.36, 6.2], [9.87, 6.7, 9.29], [7.51, 9.08, 1.48], [4.84, 1.32, 5.55], [9.14, 8.89, 9.83], [5.38, 4.22, 5.47], [6.76, 6.19, 4.8], [4.26, 5.58, 0.62], [2.78, 3.79, 0.07], [2.4, 9.93, 9.17], [6.93, 0.38, 5.78], [7.64, 2.97, 1.19], [6.44, 8.9, 9.6], [7.79, 6.5, 2.62], [1.03, 4.59, 1.96], [1.71, 5.98, 10.33], [8.96, 0.63, 1.36], [4.18, 3.02, 7.34], [2.25, 8.34, 0.84], [9.64, 5.32, 0.69], [5.88, 7.31, 1.09], [0.64, 10.33, 0.11]], "Hf": [[0.74, 6.18, 4.41], [2.27, 2.18, 2.17], [1.76, 6.32, 7.63], [5.76, 3.24, 9.47], [10.35, 7.64, 1.61], [4.01, 8.01, 9.52], [6.82, 0.99, 3.03], [9.9, 8.16, 6.89], [10.18, 2.72, 0.4], [4.84, 5.57, 3.25], [5.13, 6.98, 6.66], [1.26, 9.56, 4.82], [2.74, 0.9, 7.07], [5.8, 8.44, 3.7]]}}, "density": {"method": "The volume that VASP's r²SCAN gave after the learned potential's quench.", "known_error": "Against 31 measured amorphous metals it was 3% high on average, and its root-mean-square error in a change was 9%.", "g_per_cm3": 9.94}}